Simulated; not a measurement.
{"formula": "MnPaSi2O8", "space_group": "I-4m2", "property": "band gap", "method": {"name": "HSE06, without phonons or spin–orbit coupling", "program": "dft", "known_error": "In our tests on 44 magnetic insulators of 3d metals, HSE06 missed the measured gap, mostly an edge of absorption, by 0.7 eV on average, and was usually too wide."}, "notes": ["The least direct gap is taken within one spin.", "Spin–orbit coupling, which is left out, may narrow this gap, as it does those of UO₃'s forms by 0.4 to 1.0 eV (Wei et al., 2025).", "Without it, HSE06's gaps for four of those are 0.3 to 1.3 eV wider than the measured ones.", "HSE06 can hold up moments and open a false gap in a compound that is really a metal, as many with one d electron or a mixed valence are.", "HSE06 with spin–orbit coupling isn't set up here for magnets.", "Coordinates of k are in the reciprocal axes of the conventional cell.", "The remaining notes are on the crystal's structure and ground state.", "Few compounds of Pa have been made, so a missing competing phase is likelier than usual.", "r²SCAN+U can choose the wrong magnetic order, or give one to a crystal that really has none."], "caution": "The crystal's structure or ground state is in some doubt; see the notes after the results.", "values": {"band_gap_eV": 0.88, "gap_type": "between opposite spins", "valence_top_at": "zone-boundary point k = (0.5, 0, 0.5)", "conduction_bottom_at": "zone-boundary point k = (1, 0, 0)", "least_direct_gap_eV": 1.18, "least_direct_gap_at": "zone-boundary point k = (1, 0, 0)", "band_gap_with_spin_orbit_eV": null, "sizes_of_the_largest_moments_within_atomic_spheres_μB": {"Mn": 3.6}}, "structure": {"cell": {"a": 6.608, "c": 6.264}, "sites": [["Mn", "2a", 0, 0, 0], ["Pa", "2c", 0, 0.5, 0.25], ["Si", "2b", 0, 0, 0.5], ["Si", "2d", 0, 0.5, 0.75], ["O", "8i", 0.1849, 0, 0.6681], ["O", "8i", 0.3101, 0, 0.0785]], "relaxed_in": "r²SCAN+U (U = 1.7 eV on Mn)", "starting_structure": "a calculated one from the Alexandria database"}, "ground_state": {"method": "r²SCAN+U", "program": "dft", "energy_above_hull_meV_per_atom": 158, "band_gap_eV": 0.0, "band_gap_with_spin_orbit_eV": 0.0, "magnetic_order": "ferromagnetic", "kind_of_order_is_decided_in_this_method": false}, "notes_on_the_results": {"notes": ["The valence top is in the minority spin, and the conduction bottom in the other.", "The structure was relaxed as a metal's, since r²SCAN+U leaves it no gap.", "The remaining notes are on the crystal's structure and ground state.", "The magnetic order is undecided, since the lowest states are too close to rank with confidence.", "The Mn ions lie on a symmetry axis and, by a rough count from the net moment, may have their d level partly filled, and no run started from a Jahn–Teller distortion that alternates from ion to ion. So r²SCAN+U could have missed a gap that needs such a distortion, or an order of the orbitals or charges.", "The crystal comes out as a metal with its U, which suits insulators: a U favours moments, and an order of charges or orbitals that would open a gap can be missed."]}, "run_times": {"this_property": ["HSE06 single point with band energies, 3 runs (12 atoms, 5×5×5 k-mesh, spin-polarised): from 71 s (bands at 3 k-points) to 2.7 min (bands at 6 k-points) on 16 vCPUs, summing to 5.7 min.", "PBEsol+U single point, 2 runs (12 atoms, 3×3×3 k-mesh, spin-polarised): 4 to 5 s each on 4 vCPUs (AMD EPYC).", "PBEsol+U search for the lowest filling of the orbitals (12 atoms, 3×3×3 k-mesh, spin-polarised, light settings): 5 s on 4 vCPUs (AMD EPYC).", "Together these used 92 vCPU-minutes."]}}